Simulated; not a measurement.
{"formula": "C18H16O4", "space_group": "P-1", "property": "Bader charges", "method": {"name": "r²SCAN+rVV10, with Bader's analysis of the density", "program": "our DFT code", "known_error": "In our tests on over 100 crystals, our DFT code's and VASP's mean charges of an element differed by 0.01 e in the median, and by about 0.3 e at most, in perchlorates, where our DFT code's match a calculation with all the electrons."}, "notes": ["Sites are numbered by element in the order of the structure's list, and are given only where an element's atoms differ by 0.05 e or more.", "A Bader charge is not an oxidation state: in a salt it's usually smaller, and in an alloy it also counts how the atoms share the space.", "Our own script averages the atoms' charges, and gives any maximum of the density on a bond between two like atoms of a non-metal or metalloid to those atoms.", "The remaining notes are on the crystal's structure and ground state.", "In a crystal of molecules, the gap in r²SCAN+rVV10 was typically 35 to 45% narrower than by G₀W₀ in our tests."], "caution": "The crystal's structure or ground state is in some doubt; see the notes after the results.", "structure": {"cell": {"a": 7.647, "b": 10.219, "c": 10.315, "alpha": 107.54, "beta": 108.33, "gamma": 100.2}, "sites": [["C", "2i", 0.0574, 0.2428, 0.1889], ["C", "2i", 0.0789, 0.2687, 0.0702], ["C", "2i", 0.1557, 0.1592, 0.2505], ["C", "2i", 0.1601, 0.7378, 0.4457], ["C", "2i", 0.2003, 0.2103, 0.0081], ["C", "2i", 0.192, 0.8859, 0.4983], ["C", "2i", 0.2259, 0.2333, 0.8775], ["C", "2i", 0.1959, 0.6702, 0.3219], ["C", "2i", 0.2663, 0.3861, 0.8865], ["C", "2i", 0.2534, 0.9662, 0.4247], ["C", "2i", 0.2699, 0.0921, 0.1852], ["C", "2i", 0.2813, 0.124, 0.4759], ["C", "2i", 0.2911, 0.1231, 0.0659], ["C", "2i", 0.2637, 0.7505, 0.2509], ["C", "2i", 0.2883, 0.8984, 0.2996], ["C", "2i", 0.3273, 0.5308, 0.7552], ["C", "2i", 0.3977, 0.5205, 0.6327], ["C", "2i", 0.3527, -0.0222, 0.215], ["H", "2i", -0.0038, 0.6636, 0.9729], ["H", "2i", 0.0335, 0.7112, 0.7605], ["H", "2i", 0.0957, 0.1712, 0.7765], ["H", "2i", 0.1065, 0.6758, 0.5015], ["H", "2i", 0.1682, 0.9391, 0.5965], ["H", "2i", 0.1901, 0.556, 0.7326], ["H", "2i", 0.1714, 0.5548, 0.2799], ["H", "2i", 0.2679, 0.1662, 0.5814], ["H", "2i", 0.2907, 0.4403, 0.5268], ["H", "2i", 0.342, 0.193, 0.8571], ["H", "2i", 0.295, 0.6988, 0.1562], ["H", "2i", 0.38, 0.0723, 0.0163], ["H", "2i", 0.4277, 0.6247, 0.6227], ["H", "2i", 0.4219, 0.1838, 0.4858], ["H", "2i", 0.4316, 0.6119, 0.8609], ["H", "2i", 0.5312, 0.491, 0.6573], ["O", "2i", 0.1329, 0.1549, 0.3741], ["O", "2i", 0.2711, 0.4902, 0.9843], ["O", "2i", 0.2957, 0.392, 0.7666], ["O", "2i", 0.5384, 0.0627, 0.8428]], "relaxed_in": "r²SCAN+rVV10", "starting_structure": "a measured one from the Crystallography Open Database"}, "values": {"mean_charges_e": {"C": 0.21, "H": 0.06, "O": -1.18}, "charges_of_unlike_sites_e": {"C1": -0.01, "C2": -0.03, "C3": 0.53, "C4": -0.04, "C5": 0.01, "C6": -0.03, "C7": -0.02, "C8": -0.04, "C9": 1.64, "C10": -0.03, "C11": -0.04, "C12": 0.46, "C13": -0.04, "C14": -0.04, "C15": -0.06, "C16": 0.46, "C17": -0.01, "C18": 1.0, "H1": 0.08, "H2": 0.05, "H3": 0.06, "H4": 0.05, "H5": 0.08, "H6": 0.01, "H7": 0.06, "H8": 0.08, "H9": 0.02, "H10": 0.11, "H11": 0.13, "H12": 0.12, "H13": 0.02, "H14": 0.05, "H15": 0.06, "H16": 0.03, "O1": -1.15, "O2": -1.24, "O3": -1.15, "O4": -1.19}, "mean_basin_volumes_Å3": {"C": 9.4, "H": 6.5, "O": 15.9}}, "ground_state": {"method": "r²SCAN+rVV10", "program": "our DFT code", "energy_above_hull_meV_per_atom": 197, "magnetic_order": "none"}, "notes_on_the_results": {"notes": ["The basins leave out 3% of the cell, where the density is under 0.001 electrons per bohr³.", "The remaining notes are on the crystal's structure and ground state.", "The crystal's relaxation moved far from the starting structure.", "Its volume ends 7% smaller than in the measured structure from which it began. The calculation leaves out thermal and zero-point expansion."]}, "run_times": {"this_property": ["Our DFT code, r²SCAN+rVV10 single point with Bader charges (76 atoms, 72 k-points): 44 s on 16 vCPUs (AMD EPYC)."]}}